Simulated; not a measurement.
{"formula": "CaTiO3", "space_group": "Cmcm", "property": "Bader charges", "method": {"name": "r²SCAN, with Bader's analysis of the density", "program": "our DFT code", "known_error": "In our tests on over 100 crystals, our DFT code's and VASP's mean charges of an element differed by 0.01 e in the median, and by about 0.3 e at most, in perchlorates, where our DFT code's match a calculation with all the electrons."}, "notes": ["A Bader charge is not an oxidation state: in a salt it's usually smaller, and in an alloy it also counts how the atoms share the space.", "Our own script averages the atoms' charges, and gives any maximum of the density on a bond between two like atoms of a non-metal or metalloid to those atoms.", "The remaining notes are on the crystal's structure and ground state.", "A real form can lie above another if it is made at high pressure or temperature. DFT can also misrank two forms, as r²SCAN puts rutile above anatase, and hcp Co above bcc.", "The gap in r²SCAN is typically 20 to 30% too narrow, by our tests."], "values": {"mean_charges_e": {"Ca": 1.61, "Ti": 2.34, "O": -1.32}, "mean_basin_volumes_Å3": {"Ca": 11.5, "Ti": 6.6, "O": 12.6}}, "structure": {"cell": {"a": 7.6, "b": 7.676, "c": 7.667}, "sites": [["Ca", "4c", 0, 0.0099, 0.25], ["Ca", "4c", 0, 0.5148, 0.25], ["Ti", "8d", 0.25, 0.25, 0], ["O", "8e", 0.2054, 0, 0], ["O", "8f", 0, 0.2918, 0.0439], ["O", "8g", 0.2048, 0.7449, 0.25]], "relaxed_in": "r²SCAN", "starting_structure": "a calculated one from the Materials Project"}, "ground_state": {"method": "r²SCAN", "program": "our DFT code", "energy_above_hull_meV_per_atom": 12, "magnetic_order": "none"}, "notes_on_the_results": {"notes": ["The remaining notes are on the crystal's structure and ground state.", "The crystal lies 12 meV per atom above another structure of this formula, a measured one (COD 1567488) in space group Pnma."]}, "run_times": {"this_property": ["Our DFT code, r²SCAN single point with Bader charges (20 atoms, 192 k-points): 26 s on 4 vCPUs (AMD EPYC)."]}}